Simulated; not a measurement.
{"material": "amorphous B₆₃Si₂₀Ba₁₇ oxide", "nominal_atomic_percent": {"B": 25.05, "Ba": 6.76, "O": 60.24, "Si": 7.95}, "how_its_cells_were_made": "The learned potential PET-MAD-S 1.6 cooled 6 melts of about 101 atoms (starting temperature 3000 to 4200 K) at 82 to 120 K/ps, with its pressure corrected to DFT's, to 45% of their starting temperature, and then to 300 K in a few ps. VASP, in r²SCAN+rVV10 without spin, then relaxed each glass's atoms and volume at 0 K. Springs kept the hot anions from pairing. So fast a quench leaves more disorder than a real glass has, and the composition may really crystallise or unmix.", "cell": "Number 5 of 6. One cell's values scatter about the glass's.", "atoms_in_the_cell": {"B": 24, "Ba": 6, "O": 58, "Si": 8}, "structure": {"method": "A learned potential's quench, last relaxed in r²SCAN+rVV10 by our DFT code.", "cubic_cell_side_angstrom": 10.898, "positions_angstrom": {"B": [[9.82, 9.93, 5.87], [9.01, 8.48, 8.92], [4.39, 7.17, 8.61], [4.21, 5.76, 4.79], [6.45, 7.22, 0.77], [4.37, 6.33, 2.02], [4.74, 2.14, 6.93], [3.67, 5.22, 9.79], [2.3, 6.16, 3.43], [4.85, 4.35, 3.04], [2.11, 1.15, 0.18], [5.35, 2.67, 4.55], [8.84, 6.24, 1.21], [9.06, 2.25, 7.15], [4.89, 0.07, 5.44], [6.75, 0.86, 3.91], [5.92, 9.76, 0.4], [10.58, 6.76, 3.08], [10.05, 6.13, 5.51], [8.4, 7.77, 6.64], [10.81, 1.75, 10.18], [2.76, 10.34, 4.29], [10.83, 9.15, 1.91], [10.85, 8.02, 10.45]], "Ba": [[10.23, 4.83, 8.5], [7.8, 8.8, 3.52], [5.18, 2.0, 0.69], [1.43, 3.12, 5.64], [6.5, 10.15, 8.23], [9.28, 2.9, 1.86]], "O": [[1.52, 3.59, 8.62], [10.85, 1.91, 3.61], [3.47, 2.2, 7.6], [4.54, 6.67, 5.73], [8.08, 7.98, 8.07], [3.67, 8.09, 9.31], [6.59, 2.12, 4.53], [0.06, 10.48, 2.25], [0.85, 1.62, 0.35], [5.35, 7.19, 1.75], [9.84, 2.64, 10.25], [3.22, 6.79, 2.61], [4.56, 2.84, 5.62], [7.56, 0.59, 2.93], [1.58, 0.08, 4.46], [5.84, 10.76, 4.44], [2.75, 8.67, 0.75], [10.68, 8.23, 2.88], [9.73, 6.62, 4.25], [10.34, 2.33, 6.93], [3.79, 3.86, 9.89], [8.75, 5.39, 0.12], [0.09, 0.77, 9.21], [9.93, 10.46, 4.62], [4.49, 4.91, 1.88], [5.75, 2.69, 7.8], [2.74, 0.39, 1.15], [1.0, 6.16, 3.26], [1.13, 7.46, 10.03], [6.28, 6.18, 10.68], [5.43, 7.59, 7.85], [6.35, 5.15, 6.89], [10.61, 10.33, 6.92], [2.89, 1.53, 10.02], [3.64, 10.45, 5.33], [4.99, 9.95, 1.46], [8.58, 1.03, 7.73], [5.23, 5.16, 4.1], [9.36, 6.74, 6.58], [4.09, 5.83, 8.63], [7.77, 7.04, 1.54], [3.07, 9.64, 3.17], [4.82, 3.01, 3.27], [9.98, 6.11, 1.91], [3.12, 6.02, 10.78], [7.32, 4.32, 9.15], [6.19, 10.84, 10.55], [7.12, 7.49, 5.9], [8.78, 9.06, 6.01], [5.19, 0.75, 6.58], [8.2, 3.32, 6.97], [9.78, 7.64, 9.66], [10.72, 8.88, 0.57], [6.93, 3.7, 0.83], [6.51, 8.55, 0.16], [0.0, 5.17, 5.85], [2.89, 5.46, 4.5], [9.15, 9.84, 9.04]], "Si": [[5.93, 6.66, 6.58], [2.84, 2.82, 8.95], [2.67, 7.57, 10.5], [0.15, 0.35, 3.7], [9.91, 0.15, 8.19], [6.85, 3.84, 7.69], [3.4, 9.86, 1.62], [7.22, 4.86, 10.67]]}}, "density": {"method": "The volume that VASP's r²SCAN+rVV10 gave after the learned potential's quench.", "known_error": "It was 4% from the measured density (root mean square) in 45 oxide glasses and dense films.", "g_per_cm3": 2.87}, "thermal_conductivity": {"method": "Calculated by the harmonic theory of Allen and Feldman, in r²SCAN+rVV10 without spin, by our plane-wave PAW DFT code. That relaxed the cell's atoms again at its volume, to 0.003 eV/Å, and found its force constants by perturbation theory, at 500 eV and Γ. They were interpolated to 4×4×4 wavevectors, with the long-ranged forces of the Born charges. A mode's diffusivity sums its couplings to the others by the heat flux, and we gave that sum's delta function a Gaussian's standard deviation of 1.8 meV, which is four spacings of the lower half of the modes. The modes have Bose–Einstein statistics, and the structure is frozen at every temperature. Anharmonicity, the long free paths of sound waves, any electrons' heat and a film's interfaces are left out.", "known_error": "It usually reads low, and it failed its check on films. For about 55 bulk oxide glasses at room temperature, it gave a median 0.8 of the measured value, and 0.65 to 1.1 for eight in ten. About a quarter of those were measured as diffusivities, which we multiplied by our own heat capacities. For 19 oxide and nitride films the median was 0.8 too, but that range was 0.5 to 1.6, and it predicted the changes between one laboratory's films no better than assuming none. In–Zn and In–Ga–Zn oxides read 0.45 to 0.75, and no oxide of Hf or Zr could be checked. Other temperatures are nearly unchecked, and the cold values can be much lower still, as Si₃N₄'s was at 100 K.", "at_300_k_w_per_m_k": 0.545, "along_x_y_and_z_at_300_k_w_per_m_k": [0.537, 0.502, 0.595], "by_temperature_w_per_m_k": {"100 K": 0.301, "150 K": 0.387, "200 K": 0.452, "250 K": 0.503, "300 K": 0.545, "400 K": 0.609, "500 K": 0.654, "600 K": 0.687}}, "dielectric_response": {"method": "Perturbation theory in r²SCAN+rVV10 by our DFT code, on a shifted 2×2×2 mesh, with the ions' part from the harmonic modes at Γ. One soft mode can dominate that part in a cell.", "known_error": "These weren't themselves checked against measurements. In 356 oxide cells both constants were a median 2% above those of a method in VASP, whose static constant erred by about 25% against measured oxides. That one was 1.6 to 1.8 times too high for five of nine films with much La or Zr, and only 0.4 to 0.6 of the four highest measured constants, those of Nb₂O₅, SrTa₂O₆, LaLuO₃ and a bismuth borate.", "electronic_dielectric_constant": 2.41, "static_dielectric_constant": 6.71, "mean_born_charges_e": {"B": 2.25, "Ba": 2.61, "O": -1.65, "Si": 3.26}}, "run_times": ["r²SCAN+rVV10 relaxation, perturbation theory with a field and Allen–Feldman sums in our DFT code (96 atoms): 369 s on 16 vCPUs (AMD EPYC)."]}